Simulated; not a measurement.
{"formula": "Rb2TlAlSb2", "space_group": "Ibam", "property": "spin–orbit splittings at the band edges", "method": {"name": "r²SCAN with spin–orbit coupling", "program": "dft", "known_error": "In our tests on 11 semiconductors with no atom heavier than tellurium, r²SCAN's split-off energies were typically 5% under the measured ones (in Carrier and Wei, arXiv:cond-mat/0403409), while its gaps are usually too narrow, and its spin splittings have had only one test against measurement (Sakano et al., arXiv:1205.3005)."}, "notes": ["The bands, and so the gap, were made self-consistent with spin–orbit coupling, with no atom moved.", "The crystal has an inversion, which with time reversal keeps every level twofold, so no band's spins are split.", "Coordinates of k are in the reciprocal axes of the conventional cell."], "caution": "The crystal's structure or ground state is in some doubt; see the notes after the results.", "structure": {"cell": {"a": 7.584, "b": 16.089, "c": 7.044}, "sites": [["Rb", "8j", 0.2184, 0.168, 0], ["Tl", "4a", 0, 0, 0.25], ["Al", "4b", 0.5, 0, 0.25], ["Sb", "8j", 0.1842, 0.4011, 0]], "relaxed_in": "r²SCAN+rVV10", "starting_structure": "a calculated one from the Alexandria database"}, "values": {"r²SCAN_gap_without_the_coupling_eV": 0.26, "r²SCAN_gap_with_the_coupling_eV": 0.19, "valence_top_at": "near k = (0.01, 0.14, 0.32)", "conduction_bottom_at": "near k = (0.5, 0.49, 0.44)", "valence_spin_splitting_meV": 0, "valence_spin_splitting_coefficient_α_eV_Å": 0, "conduction_spin_splitting_meV": 0, "conduction_spin_splitting_coefficient_α_eV_Å": 0}, "ground_state": {"method": "r²SCAN+rVV10", "program": "dft", "energy_above_hull_meV_per_atom": 30, "magnetic_order": "none"}, "notes_on_the_results": {"notes": ["Without the coupling, neither edge is a threefold level that lies clear of the other bands, so no split-off energy is given.", "The remaining notes are on the crystal's structure and ground state.", "In r²SCAN+rVV10, a gap as narrow as this crystal's is often half the real one, or less."]}, "run_times": {"this_property": ["r²SCAN single point, 2 runs (12 atoms): 8 s (24 k-points) and 23 s (96 k-points) on 4 vCPUs (Intel Xeon).", "r²SCAN single point with band energies, 2 runs (12 atoms, 48 k-points): 12 s (bands at 56 k-points) and 18 s (bands at 61 k-points) on 16 vCPUs (Intel Xeon).", "r²SCAN single point with band energies (12 atoms, 48 k-points, bands at 15 k-points): 17 s on 4 vCPUs (Intel Xeon).", "r²SCAN+SOC single point with band energies (12 atoms, 32 k-points, with a search for the band edges over many further k-points): 25 s on 16 vCPUs (Intel Xeon).", "Together these used 18 vCPU-minutes."]}}